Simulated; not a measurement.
{"formula": "Cu3ZnNi4O12", "space_group": "Im-3", "property": "plasma frequency and Fermi velocity", "method": {"name": "r²SCAN+U (U = 3 eV on Cu and 2.4 eV on Ni)", "program": "The DFT code and BoltzTraP2 26.3.1", "known_error": "In our tests on 28 metals, its plasma frequencies missed the measured ones by 13% in the median and were mostly too high, most of all in the magnets Fe and FeSn, at 1.7 and 2.6 times the measured."}, "notes": ["BoltzTraP2 interpolated the bands from 76 irreducible k-points. The sums over the Fermi surface are at 300 K, without spin–orbit coupling. The plasma frequency is Drude's, unscreened. All electrons are taken to have one mean free path λ, which isn't calculated. Correlations that make electrons heavier are left out.", "These figures depend on the U, and this method can leave a real Mott insulator metallic.", "These are the figures of the magnetic order that is given, and can change much with that order.", "The remaining notes are on the crystal's structure and ground state.", "r²SCAN+U can choose the wrong magnetic order, or give one to a crystal that really has none."], "caution": "The crystal's structure or ground state is in some doubt; see the notes after the results.", "structure": {"cell": {"a": 7.114}, "sites": [["Cu", "6b", 0, 0.5, 0.5], ["Zn", "2a", 0, 0, 0], ["Ni", "8c", 0.25, 0.25, 0.25], ["O", "24g", 0, 0.1726, 0.3061]], "relaxed_in": "r²SCAN+U (U = 3 eV on Cu and 2.4 eV on Ni)", "starting_structure": "a calculated one from the Alexandria database"}, "values": {"plasma_frequency_eV": 2.54, "rms_fermi_velocity_1e5_m_per_s": 3.53, "resistivity_times_mean_free_path_1e-16_ohm_m2": 27.5, "spin_polarisation_of_current_percent": 100}, "ground_state": {"method": "r²SCAN+U", "program": "dft", "energy_above_hull_meV_per_atom": 156, "magnetic_order": "ferromagnetic"}, "notes_on_the_results": {"notes": ["The mean plasma frequency is 2.54 eV for the majority spin and 0.00 eV for the minority spin, which add in squares. In these sums the two spins have 0.18 and 0.00 states per eV and atom. With one relaxation time, the current's spin polarisation is 100%, in favour of the majority spin.", "The remaining notes are on the crystal's structure and ground state.", "The crystal comes out as a metal with its U, which suits insulators: a U favours moments, and an order of charges or orbitals that would open a gap can be missed."]}, "run_times": {"this_property": ["r²SCAN+U single point with band energies, 3 runs (20 atoms, 8×8×8 k-mesh, spin-polarised): from 22 s (bands at 35 k-points) to 1.8 min (bands at 320 k-points) on 16 vCPUs (Intel Xeon), summing to 2.6 min.", "BoltzTraP2, band interpolation and Boltzmann transport, 2 runs (20 atoms): 6 s (9 bands, 35 irreducible k-points) and 6 s (10 bands, 76 irreducible k-points) on 4 vCPUs (AMD EPYC).", "Together these used 42 vCPU-minutes."]}}